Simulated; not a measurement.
{"formula": "NiTcI6", "space_group": "P-31m", "property": "band gap", "method": {"name": "HSE06, without phonons or spin–orbit coupling", "program": "dft", "known_error": "In our tests on 44 magnetic insulators of 3d metals, HSE06 missed the measured gap, mostly an edge of absorption, by 0.7 eV on average, and was usually too wide."}, "notes": ["Whether the gap is direct is judged in the zone of the magnetic cell, which is twice as large as the crystal's primitive cell and folds its bands.", "Spin–orbit coupling, which is left out, may narrow this gap.", "In our tests on 207 iodides, it took 0.2 eV off the gap in the median, and up to 0.5.", "An atomic sphere holds only a third to three quarters of a 4d or 5d ion's spin.", "The remaining notes are on the crystal's structure and ground state.", "r²SCAN+U+rVV10 can choose the wrong magnetic order, or give one to a crystal that really has none."], "caution": "The crystal's structure or ground state is in some doubt; see the notes after the results.", "structure": {"cell": {"a": 6.997, "c": 6.582}, "sites": [["Ni", "1a", 0, 0, 0], ["Tc", "1b", 0, 0, 0.5], ["I", "6k", 0.3132, 0, 0.2524]], "relaxed_in": "r²SCAN+U+rVV10 (U = 2.4 eV on Ni)", "starting_structure": "a calculated one from the Alexandria database"}, "values": {"band_gap_eV": 1.58, "gap_type": "indirect, but nearly direct", "least_direct_gap_eV": 1.6, "band_gap_with_spin_orbit_eV": null, "sizes_of_the_largest_moments_within_atomic_spheres_μB": {"Tc": 2.4, "Ni": 1.5}}, "ground_state": {"method": "r²SCAN+U+rVV10", "program": "dft", "energy_above_hull_meV_per_atom": 21, "band_gap_eV": 0.89, "band_gap_with_spin_orbit_eV": 0.72, "magnetic_order": "antiferromagnetic"}, "notes_on_the_results": {"notes": ["HSE06 with spin–orbit coupling isn't set up here for magnets. The change that the coupling makes in r²SCAN+U+rVV10 would leave a gap of 1.41 eV, but what it does to this partly filled shell there needn't hold in HSE06.", "The remaining notes are on the crystal's structure and ground state.", "The crystal's relaxation began in space group C2/m with 8 atoms in the primitive cell, and ended within 0.03 Å of the higher symmetry of space group P-31m.", "The ground state's band edges weren't searched for again with spin–orbit coupling, so its gap with that may be too wide."]}, "run_times": {"this_property": ["HSE06 single point with band energies (16 atoms, 18 k-points, bands at 6 k-points, spin-polarised): 1.9 min on 32 vCPUs (Intel Xeon)."]}}